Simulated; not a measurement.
{"formula": "Cs2Al2Sb2O7", "space_group": "P-3m1", "property": "quasiparticle band gap", "method": {"name": "G₀W₀ from r²SCAN, without phonons or spin–orbit coupling, but for the values that name the coupling", "program": "dft", "known_error": "In our tests on 25 oxides such as SnO₂, CaO and LaAlO₃, G₀W₀ from r²SCAN missed 12 measured band gaps by 0.4 eV on average, either way, and lay 0.3 above 13 edges of absorption."}, "notes": ["For the gap with spin–orbit coupling, each band edge is moved as the coupling moves it in r²SCAN.", "Excitons absorb light below this gap: by some tens of meV in a covalent semiconductor, by up to several tenths of an eV in an oxide, and by 1 to 4 eV where molecular ions or separate groups, such as NO₂⁻ or VO₄³⁻, hold them.", "The DFT code gives the quasiparticle levels, and our own scripts extrapolate them in plane waves and k-points and interpolate them onto a denser mesh of k-points.", "Coordinates of k are in the reciprocal axes of the conventional cell."], "structure": {"cell": {"a": 5.726, "c": 8.96}, "sites": [["Cs", "2d", "1/3", "2/3", 0.4024], ["Al", "2c", 0, 0, 0.1906], ["Sb", "2d", "1/3", "2/3", 0.8546], ["O", "1a", 0, 0, 0], ["O", "6i", 0.1671, 0.8329, 0.7372]], "relaxed_in": "r²SCAN", "starting_structure": "a calculated one from the Materials Project"}, "values": {"band_gap_eV": 5.99, "gap_type": "indirect", "valence_top_at": "near k = (0.2, 0.18, 0.02)", "conduction_bottom_at": "K", "least_direct_gap_eV": 6.07, "least_direct_gap_at": "K", "numerical_error_eV": 0.07, "quasiparticle_weight_at_valence_top": 0.8, "quasiparticle_weight_at_conduction_bottom": 0.84, "gap_between_the_same_states_in_r²SCAN_eV": 4.02, "gap_between_the_same_states_with_bare_exchange_eV": 11.0, "band_gap_with_spin_orbit_eV": 5.99, "least_direct_gap_with_spin_orbit_eV": 6.06}, "ground_state": {"method": "r²SCAN", "program": "dft", "energy_above_hull_meV_per_atom": 0, "band_gap_eV": 4.02, "band_gap_with_spin_orbit_eV": 4.02, "magnetic_order": "none"}, "notes_on_the_results": {"notes": ["On 36 k-points, with the screening and the empty bands cut off at 100 eV, G₀W₀'s gap is an unconverged 5.67 eV. Extrapolating the mesh, from 18 and 36 points, changes that by −0.02 eV. Extrapolating the basis, by runs with harder PAW files and cutoffs of up to 260 eV on a coarser mesh, and by a remainder that is fitted to higher cutoffs in small cells, changes it by +0.34 eV. The numerical error is about ±0.07 eV, mostly from the basis.", "Spin–orbit coupling changes r²SCAN's gap by under 0.02 eV."]}, "run_times": {"this_property": ["G₀W₀@r²SCAN quasiparticle energies with their ground state, 4 runs (13 atoms): from 27 s (6 k-points, 626 bands, 100 eV screening cutoff) to 3.0 min (6 k-points, 1,286 bands, 165 eV screening cutoff) on 4 vCPUs (Intel Xeon), summing to 5.9 min.", "G₀W₀@r²SCAN quasiparticle energies with their ground state, 2 runs (13 atoms): 19 s (36 k-points, 626 bands, 100 eV screening cutoff) and 73 s (6 k-points, 2,484 bands, 260 eV screening cutoff) on 16 vCPUs (Intel Xeon).", "r²SCAN single point with band energies, 2 runs (13 atoms, 48 k-points): 10 s (bands at 7 k-points) and 10 s (bands at 2 k-points) on 4 vCPUs (Intel Xeon).", "r²SCAN+SOC single point with band energies (13 atoms, 48 k-points, with a search for the band edges over many further k-points): 12 s on 16 vCPUs (Intel Xeon).", "Together these used 53 vCPU-minutes."]}}